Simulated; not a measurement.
{"formula": "Sc4CoCu2", "space_group": "Cmmm", "property": "orbital make-up of the electronic states", "method": {"name": "r²SCAN, with Löwdin's projections of the states", "program": "our DFT code", "known_error": "In our tests on 61 crystals, our DFT code and VASP agreed within 0.05 eV on a centre and 1 point on a share nine times in ten, but another choice of orbitals often changes a share by 10 to 60% of itself, and typically moves a centre by 0.1 eV, or by 0.3 for an early metal's d and 0.7 for a metal's p."}, "notes": ["Our DFT code projects the states on free atoms' orbitals, made orthogonal by Löwdin's method, and our own script averages over energy, so counts and shares are approximate.", "A shell's centre is the mean energy of the middle 80% of its filled states, over all its element's atoms, and its marks are the means around their 10% and 90% points. Its count includes its share of the bonds, so a formally empty shell has one too.", "Energies are from the Fermi level, and states are counted down to −12 eV, or −17 for Sc 3d. A shell may have gaps between its marks, so its centre is a mean and needn't be a level. Weight in a distant band can pull a mark far out, and the centre too.", "Densities of states are of both spins, and are converged to about 5%, except beside narrow peaks and in dips. Those at the Fermi level are averaged over about 0.1 eV, so beside a steep edge they take in its tail.", "The rest of the states lies in shells that aren't named, such as most elements' outer s, or in no orbital, as between the atoms. Most metals' empty p shells aren't projected on, so their neighbours' counts and shares take in part of that weight.", "The d shell of Sc is wide enough to take in part of the neighbours' states, so its weight in the filled states and at the Fermi level can be too high.", "The remaining notes are on the crystal's structure and ground state.", "r²SCAN puts the magnetic metals Cr, Fe and Co too low in energy beside many of their compounds, so one that has been made can seem unstable, most of all where that element is among its competing phases.", "r²SCAN can give a metal moments that are too large, or that the real one lacks, and can choose the wrong order."], "structure": {"cell": {"a": 6.426, "b": 9.056, "c": 4.426}, "sites": [["Sc", "4e", 0.25, 0.25, 0], ["Sc", "4h", 0.2506, 0, 0.5], ["Co", "2a", 0, 0, 0], ["Cu", "4j", 0, 0.2333, 0.5]], "relaxed_in": "r²SCAN", "starting_structure": "a calculated one from the Alexandria database"}, "values": {"filled_shells": {"Sc 3d": {"electrons_per_atom": 1.9, "centre_eV": -1.7, "lower_mark_eV": -4.0, "upper_mark_eV": -0.4}, "Co 3d": {"electrons_per_atom": 7.9, "centre_eV": -1.9, "lower_mark_eV": -2.9, "upper_mark_eV": -1.1}, "Cu 3d": {"electrons_per_atom": 9.6, "centre_eV": -3.63, "lower_mark_eV": -4.0, "upper_mark_eV": -3.0}}, "states_at_the_fermi_level_per_eV_per_atom": 0.49, "mean_states_per_eV_per_atom_in_ranges_from_the_fermi_level": {"−1.5 to 0 eV": 0.85, "−0.3 to 0 eV": 0.46, "0 to 0.3 eV": 0.52, "0 to 1.5 eV": 0.95}, "shares_at_the_fermi_level_percent": {"Sc 3d": 59, "Co 3d": 5, "Cu 3d": 4, "the rest": 32}, "states_at_the_fermi_level_per_eV_per_atom_of_its_element": {"Sc 3d": 0.5, "Co 3d": 0.17, "Cu 3d": 0.076}}, "ground_state": {"method": "r²SCAN", "program": "our DFT code", "energy_above_hull_meV_per_atom": 91, "magnetic_order": "antiferromagnetic"}, "notes_on_the_results": {"notes": ["Within 1.5 eV of the Fermi level the density of states, per eV and atom and averaged over about 0.1 eV, is highest (1.40) at −1.45 eV. It stays above half of that from −1.83 to −0.53 eV, which reaches beyond those 1.5 eV. Within 1.5 eV of the Fermi level it is lowest (0.45) at −0.15 eV."]}, "run_times": {"this_property": ["Our DFT code, r²SCAN single point with density of states (14 atoms, 7×7×7 k-mesh, 13×13×13 k-mesh for the density of states, spin-polarised): 2.0 min on 16 vCPUs (Intel Xeon)."]}}